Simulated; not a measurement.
{"film": "amorphous In–Ga–Zn oxide (In:Ga:Zn = 1:1:2)", "defect": "an oxygen vacancy", "method": "Plane-wave PAW DFT in VASP 6.6.1, with the potentials In_d, Ga_d_GW, Zn, O and H, at 450 eV, in a periodic amorphous cell of about 72 metal atoms, made self-consistent at the one k-point (¼, ¼, ¼). Each run begins with a rough one in PBEsol, which in a charged cell gives a BRMIX warning, as it starts from neutral atoms. Every run is a single point at a structure that r²SCAN relaxed in our DFT code, in a cell that a learned potential had quenched. A defect's structure is a minimum from a search about one site. It needn't be the lowest there, nor its charge the stable one. The cell has one defect for about 100 O, and a uniform background cancels any charge. Its O are matched to the perfect film's by the least movement, which also names any vacant site, and a distance from the defect is from the nearest of that site and its H. r²SCAN and LAK are meta-GGAs, and HSE06 is a screened hybrid. A hyperfine coupling, as ESR or ENDOR sees it, is between the cell's one unpaired electron and a nucleus, with the atoms at rest, scalar relativity and no spin–orbit coupling. It has an isotropic (Fermi contact) part and a dipolar one, and its principal values include both. The core's polarisation is included for O, and left out for the metals. The nuclear g-factors are 5.586 for ¹H, −0.758 for ¹⁷O, 1.231 for ¹¹⁵In, 1.344 for ⁶⁹Ga and 0.350 for ⁶⁷Zn, from PySCF's table. An atom's spin is that within its own sphere, so the atoms' spins add up to less than one, and H's small sphere holds only about 37% of a neutral H atom's. The spread is the share of the atoms over which the spin lies, by the participation ratio of their spins' sizes. The pattern's standard deviation is that in field of all the ESR lines together, resolved splittings included, from the couplings of all the cell's In, Ga and H, taken as those isotopes, over all directions, at a g of 2 and in a much greater field. It isn't one line's width, and where one nucleus gives most of it, ESR may see separate lines. In, Ga and Zn count as bonded to O within 2.65, 2.35 and 2.5 Å, and to H within 2.45, 2.2 and 2.25, and H to O within 1.3.", "film's_making": "The film is modelled by 8 cubic, periodic and stoichiometric cells of 162 atoms, with no surface and no hydrogen of their own. A learned potential cooled each from a melt, at 30 K/ps from 1,900 to 700 K, at no pressure. Most compositions were cooled more slowly, but those like this one then tend to crystallise. r²SCAN relaxed the cells to zero pressure, though a cube keeps a shear stress of about 1 GPa, and aged them: it put a vacancy (neutral, and +2) or a proton at each O, or a hydride beside each metal atom, relaxed, undid that and relaxed again, and kept any form that was over 0.04 eV lower with no O–O or metal–metal bond. A wider search can still find lower ones. A sputtered or ALD film isn't made so, and its structure may differ.", "known_errors": "Such a form is almost never the stable one, and many sites have none. Of about 2,100, 99% lay over the mean of the two neighbouring charges in HSE06, and a neutral H atom by 1.7 to 3.2 eV. In eight small radicals in r²SCAN, each element's largest principal values were on average within 3% of those of PySCF with all electrons. In another, whose spin lies in a p orbital of O, r²SCAN's isotropic part there was 50% too large, and HSE06's 4%. At a Zn with spin in its d shell, the core's term that is left out can exceed the isotropic coupling. In six defects' cells in r²SCAN, four k-points moved the largest isotropic coupling by at most 3%, though in three the gap closed, so a larger cell, which wasn't tried, might not hold the electron so. LAK's and HSE06's values are at r²SCAN's structure, and would differ at their own. No second code has repeated a film.", "lab_check": "Against the largest principal values at ten nuclei, of interstitial Zn in ZnSe, H in CaF₂, muonium in MgO and the radicals ZnH, GaO and InO, HSE06's median miss was 5%, with eight within 30%, which passes our bars of 15% and three quarters. r²SCAN's was 5%, and LAK's 6%. But the only Ga and In among them, in GaO and InO, were 46 and 68% too small in HSE06, 30 and 44% in r²SCAN, and 10 and 12% in LAK. We found no measured coupling of a vacancy, or in a film.", "series": "Hyperfine couplings: oxygen vacancies in amorphous In–Ga–Zn oxide (In:Ga:Zn = 1:1:2)", "cell": {"name": "cell 7, site 125", "atoms_with_no_defect": "In18 Ga18 Zn36 O90", "side_Å": 12.91, "film's_density_g/cm³": 5.67}, "charge": "+1", "metals_about_the_vacant_site_in_the_perfect_film": "InZn2", "atoms_within_4_Å_of_the_defect_or_described_below,_by_their_numbers_in_this_cell,_xyz_in_Å": "the vacant site: 0.00 0.00 0.00; Zn 50: -0.12 -1.91 -0.70; Zn 39: 2.00 -0.28 1.08; In 2: -2.23 0.31 0.47; O 159: 1.39 -1.98 0.57; O 157: -2.04 -1.87 -0.12; O 120: -1.98 1.99 -0.80; O 133: -0.85 2.52 1.65; O 74: -0.50 -1.28 -2.84; O 90: 1.70 0.88 2.51; Ga 29: -0.78 3.16 -0.12; Ga 18: 0.13 1.79 3.04; O 112: -3.02 -0.17 2.29; Zn 53: -1.65 -0.98 3.36; O 96: -1.17 -2.75 2.47; O 97: 0.51 3.68 -1.26; O 99: 3.88 -0.68 0.45; O 93: 0.17 -3.64 -1.60; In 0: 3.60 -2.88 0.36; In 11: 5.22 0.13 2.13", "about_this_form": ["In r²SCAN this form's highest filled level lies over the conduction edge or within 0.6 eV of it, so in a larger cell the band may take its electrons."], "electrons": "one more than O²⁻, OH⁻, H⁻ and H₂ need", "spin's_spread": {"r²SCAN": 0.104, "LAK": 0.093, "HSE06": 0.068}, "atom_with_the_most_spin_in_its_sphere": {"r²SCAN": "In 2", "LAK": "In 2", "HSE06": "In 2"}, "nuclei,_which_are_any_H_and_the_atoms_with_the_most_spin_or_contact_density": [{"nucleus": "¹¹⁵In of atom 2", "neighbours": "O at 2.04, 2.12, 2.20 and 2.27 Å; nearest metal Zn at 2.99 Å", "from_the_defect_Å": 2.3, "in_the_perfect_film": "O at 2.06, 2.09, 2.15, 2.27 and 2.30 Å; nearest metal Zn at 3.02 Å", "moved_from_there_Å": 0.22, "spin_in_s,_p_and_d": {"r²SCAN": "0.072 0.033 0.006", "LAK": "0.076 0.036 0.004", "HSE06": "0.090 0.035 0.008"}, "isotropic_coupling_MHz": {"r²SCAN": 2278, "LAK": 2273, "HSE06": 2598}, "principal_values_MHz": {"r²SCAN": [2239, 2243, 2351], "LAK": [2229, 2232, 2358], "HSE06": [2553, 2555, 2685]}}, {"nucleus": "¹⁷O of atom 120", "neighbours_(and_how_many_O_each_metal_has)": "Ga at 1.80 Å (4 O), In at 2.12 Å (4 O), Zn at 2.17 Å (4 O), Zn at 2.32 Å (4 O)", "from_the_defect_Å": 2.92, "in_the_perfect_film": "Ga at 1.79 Å (4 O), Zn at 2.05 Å (4 O), In at 2.15 Å (5 O), Zn at 2.39 Å (4 O)", "moved_from_there_Å": 0.12, "spin_in_s,_p_and_d": {"r²SCAN": "0.006 0.043 0.000", "LAK": "0.006 0.050 0.000", "HSE06": "0.007 0.049 0.000"}, "isotropic_coupling_MHz": {"r²SCAN": -54.1, "LAK": -55.9, "HSE06": -61.2}, "principal_values_MHz": {"r²SCAN": [-45.5, -45.8, -71.1], "LAK": [-47.0, -47.4, -73.4], "HSE06": [-51.2, -51.3, -81.1]}}, {"nucleus": "¹⁷O of atom 157", "neighbours_(and_how_many_O_each_metal_has)": "Ga at 1.91 Å (4 O), Zn at 2.00 Å (4 O), Zn at 2.03 Å (4 O), In at 2.27 Å (4 O)", "from_the_defect_Å": 2.77, "in_the_perfect_film": "Ga at 1.87 Å (4 O), Zn at 1.98 Å (4 O), Zn at 2.08 Å (4 O), In at 2.30 Å (5 O)", "moved_from_there_Å": 0.09, "spin_in_s,_p_and_d": {"r²SCAN": "0.012 0.030 0.000", "LAK": "0.011 0.035 0.000", "HSE06": "0.014 0.030 0.000"}, "isotropic_coupling_MHz": {"r²SCAN": -110, "LAK": -108, "HSE06": -129}, "principal_values_MHz": {"r²SCAN": [-103, -104, -122], "LAK": [-101, -102, -120], "HSE06": [-121, -122, -142]}}, {"nucleus": "⁶⁷Zn of atom 50", "neighbours": "O at 1.98, 1.98, 2.00 and 2.27 Å; nearest metal Ga at 2.83 Å", "from_the_defect_Å": 2.04, "in_the_perfect_film": "O at 1.94, 1.96, 2.08 and 2.08 Å; nearest metal Zn at 2.81 Å", "moved_from_there_Å": 0.19, "spin_in_s,_p_and_d": {"r²SCAN": "0.014 0.005 0.002", "LAK": "0.013 0.004 0.003", "HSE06": "0.015 0.005 0.002"}, "isotropic_coupling_MHz": {"r²SCAN": 65.5, "LAK": 57.6, "HSE06": 68.2}, "principal_values_MHz": {"r²SCAN": [63.8, 64.7, 68.0], "LAK": [55.6, 56.6, 60.7], "HSE06": [66.4, 67.2, 70.9]}}, {"nucleus": "¹¹⁵In of atom 0", "neighbours": "O at 2.12, 2.15, 2.17, 2.22, 2.39 and 2.54 Å; nearest metal Zn at 2.87 Å", "from_the_defect_Å": 4.62, "in_the_perfect_film": "O at 2.14, 2.16, 2.18, 2.20, 2.24 and 2.58 Å; nearest metal Zn at 2.90 Å", "moved_from_there_Å": 0.09, "spin_in_s,_p_and_d": {"r²SCAN": "0.007 0.001 0.001", "LAK": "0.006 0.001 0.000", "HSE06": "0.007 0.001 0.001"}, "isotropic_coupling_MHz": {"r²SCAN": 223, "LAK": 179, "HSE06": 189}, "principal_values_MHz": {"r²SCAN": [221, 222, 226], "LAK": [176, 177, 182], "HSE06": [187, 188, 192]}}, {"nucleus": "¹¹⁵In of atom 11", "neighbours": "O at 2.06, 2.07, 2.10, 2.30 and 2.34 Å; nearest metal Ga at 3.08 Å", "from_the_defect_Å": 5.64, "in_the_perfect_film": "O at 2.07, 2.08, 2.11, 2.25 and 2.33 Å; nearest metal Ga at 3.06 Å", "moved_from_there_Å": 0.09, "spin_in_s,_p_and_d": {"r²SCAN": "0.005 0.001 0.000", "LAK": "0.004 0.001 0.000", "HSE06": "0.004 0.001 0.000"}, "isotropic_coupling_MHz": {"r²SCAN": 153, "LAK": 117, "HSE06": 111}, "principal_values_MHz": {"r²SCAN": [152, 153, 154], "LAK": [116, 117, 118], "HSE06": [110, 111, 111]}}], "ESR_pattern's_standard_deviation_mT": {"whole": {"r²SCAN": 236.6, "LAK": 235.0, "HSE06": 268.3}, "without_the_nucleus_that_adds_most": {"r²SCAN": 36.4, "LAK": 28.4, "HSE06": 29.6}}, "run_times": ["r²SCAN single point with spin, and hyperfine couplings, in VASP (161 atoms): 1,611 s on 16 vCPUs (Intel Xeon).", "LAK single point with spin, and hyperfine couplings, in VASP (161 atoms): 2,436 s on 16 vCPUs (AMD EPYC).", "HSE06 single point with spin, and hyperfine couplings, in VASP (161 atoms): 4,111 s on 32 vCPUs (AMD EPYC)."]}